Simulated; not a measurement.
{"formula": "RaBe2H6", "space_group": "C2/c", "property": "spin–orbit splittings at the band edges", "method": {"name": "r²SCAN with spin–orbit coupling", "program": "dft", "known_error": "In our tests on 11 semiconductors with no atom heavier than tellurium, r²SCAN's split-off energies were typically 5% under the measured ones (in Carrier and Wei, arXiv:cond-mat/0403409), while its gaps are usually too narrow, and its spin splittings have had only one test against measurement (Sakano et al., arXiv:1205.3005)."}, "notes": ["The bands, and so the gap, were made self-consistent with spin–orbit coupling, with no atom moved.", "The crystal has an inversion, which with time reversal keeps every level twofold, so no band's spins are split.", "Coordinates of k are in the reciprocal axes of the conventional cell.", "The remaining notes are on the crystal's structure and ground state.", "Nearly all the compounds of Ra from which the hull is built are copies of like elements' compounds, so a missing competing phase is likelier than usual.", "The gap in r²SCAN is typically 20 to 30% too narrow, by our tests."], "structure": {"cell": {"a": 9.565, "b": 10.228, "c": 4.322, "beta": 109.34}, "sites": [["Ra", "4e", 0, 0.1947, 0.25], ["Be", "8f", 0.209, 0.4397, 0.9629], ["H", "8f", 0.1344, 0.0612, 0.8973], ["H", "8f", 0.1558, 0.3212, 0.8007], ["H", "8f", 0.1491, 0.4494, 0.2352]], "relaxed_in": "r²SCAN", "starting_structure": "a guess, made by putting other elements into another crystal's structure, with its cell estimated from like compounds, by learned potentials and a fit to DFT's volumes"}, "values": {"r²SCAN_gap_without_the_coupling_eV": 2.9, "r²SCAN_gap_with_the_coupling_eV": 2.91, "valence_top_at": "near k = (0.11, 0.01, −0.06)", "conduction_bottom_at": "Γ", "valence_spin_splitting_meV": 0, "valence_spin_splitting_coefficient_α_eV_Å": 0, "conduction_spin_splitting_meV": 0, "conduction_spin_splitting_coefficient_α_eV_Å": 0}, "ground_state": {"method": "r²SCAN", "program": "dft", "energy_above_hull_meV_per_atom": 0, "magnetic_order": "none"}, "notes_on_the_results": {"notes": ["Without the coupling, neither edge is a threefold level that lies clear of the other bands, so no split-off energy is given."]}, "run_times": {"this_property": ["r²SCAN+SOC single point with band energies (18 atoms, 54 k-points, with a search for the band edges over many further k-points): 1.8 min on 16 vCPUs (Intel Xeon)."]}}